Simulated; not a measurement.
{"material": "amorphous Dy₀.₇Hf₀.₃O₁.₂N₀.₃ on GaN", "family": "amorphous insulators on GaN and silicon carbide", "design": {"channel": "GaN", "host": "Dy", "guest": "Hf", "share": 0.3, "nitrogen": 0.2}, "what": "one cell of amorphous Dy₀.₇Hf₀.₃O₁.₂N₀.₃", "formula": "Dy28Hf12N12O48", "method": "Quenched from the melt with the learned potential PET-MAD, which also gave the vibrations, and relaxed with its cell in r²SCAN (our DFT code). The gap with vibrations is from one snapshot, so its difference from the gap at rest is noisy. A gap is at Γ. It passes over one filled level for every 20 anions, and up to as many empty ones that are spread over fewer than ten atoms. The optical permittivity is from r²SCAN in VASP.", "check_against_measurements": {"summary": "Barriers for holes were compared with 18 photoemission values from three groups, mostly of simple oxides on GaN. A change of insulator within one group's values was 0.63 eV off, against 1.03 eV for predicting no change, but among the metal oxides alone it was hardly better than predicting no change. Barriers for electrons failed the same check (1.6 eV off, no better than no change), and oxynitrides, the interface's own dipole and the other properties are unchecked.", "properties": {"barrier for holes": {"bar": "missed, with an error in a change of 0.63 eV, where 0.5 was allowed and predicting no change gives 1.03", "least_change_taken_as_resolved": "0.65 eV"}}, "failed": {"barrier for electrons": "an error in a change of 1.63 eV, against a bar of 0.50 and 1.60 for predicting no change"}}, "known_limit": "Against 12 measured cases on GaN and SiC, ten of this method's conduction edges were within about 0.8 eV, as often high as low. MgO's was about 3 eV too low, and that of an oxide of Al and Ti 1.5 eV too high. So a change in the barrier for electrons between insulators was no better than predicting none. Where our DFT code holds a lanthanide's 4f shell in the core, it uses pslibrary's PAW files with an added f projector. That projector was set by agreement with VASP, so a repeat in VASP isn't wholly independent.", "caveats": ["The learned potential treated Dy as Y. DFT has Dy with its 4f shell in the core, so the edges leave out any 4f levels.", "By our own rule, a cell is partly crystallised if its cations' strongest Bragg peak is over half a perfect crystal's. Glassy ones have 0.15 to 0.4 of it, and some lie between.", "The hybrid's gaps of these glasses can miss those of real films by about 2 eV either way. Silica's is 9.9 eV against a measured 8.9 (Afanas'ev and Stesmans, 2000), and MgO's barriers on GaN are 2.3 eV for holes and 0.1 for electrons, against a measured 1.2 and 2.8 (Supardan and colleagues, 2019)."], "quench_ps": 13.8, "partly_crystallised": false, "density_g_cm3": 8.455, "optical_permittivity_zz": 4.308, "gap_ev": {"r2scan": 2.926, "hse06": 3.695, "dielectric_dependent_pbe0": 4.285, "dielectric_dependent_pbe0_with_vibrations": 4.108}, "cations": {"Dy": {"anions_around": 6.107, "median_bond_angstrom": 2.291}, "Hf": {"anions_around": 5.583, "median_bond_angstrom": 2.083}}, "largest_force_left_ev_angstrom": 0.036, "structure_from_learned_potential": {"lattice_angstrom": [[11.478, 0.0, 0.0], [0.0, 11.478, 0.0], [0.0, 0.0, 11.478]], "sites_fractional": [["Dy", 0.4169, 0.0804, 0.2362], ["O", 0.6494, 0.741, 0.5164], ["N", 0.1166, 0.7789, 0.1803], ["Hf", 0.8791, 0.5685, 0.9002], ["Dy", 0.7807, 0.6647, 0.6366], ["Dy", 0.9426, 0.3949, 0.1336], ["Hf", 0.3596, 0.1942, 0.9462], ["Dy", 0.1347, 0.0432, 0.7688], ["O", 0.8853, 0.737, 0.2741], ["N", 0.758, 0.9602, 0.3586], ["O", 0.7931, 0.0505, 0.6287], ["Dy", 0.459, 0.7313, 0.1573], ["O", 0.8497, 0.5572, 0.0753], ["Hf", 0.3574, 0.7829, 0.8551], ["N", 0.022, 0.2635, 0.3206], ["Dy", 0.0694, 0.779, 0.8334], ["Dy", 0.9048, 0.0803, 0.3031], ["N", 0.3192, 0.1648, 0.5464], ["Dy", 0.0792, 0.5577, 0.632], ["Hf", 0.1519, 0.2086, 0.2143], ["O", 0.5374, 0.9694, 0.5729], ["O", 0.2446, 0.8632, 0.4187], ["Hf", 0.1822, 0.6338, 0.1134], ["O", 0.0375, 0.0645, 0.1624], ["Hf", 0.7947, 0.8948, 0.8453], ["Dy", 0.9268, 0.7573, 0.0941], ["O", 0.5785, 0.2287, 0.596], ["O", 0.4731, 0.9216, 0.1639], ["Dy", 0.8694, 0.1898, 0.7191], ["Dy", 0.6653, 0.0782, 0.4833], ["Dy", 0.4396, 0.3019, 0.4659], ["O", 0.2865, 0.1011, 0.0713], ["Hf", 0.6183, 0.686, 0.8827], ["O", 0.8289, 0.3169, 0.5871], ["Dy", 0.0582, 0.7804, 0.364], ["Dy", 0.166, 0.9387, 0.0844], ["O", 0.9485, 0.9113, 0.763], ["Dy", 0.6899, 0.5501, 0.1727], ["O", 0.0494, 0.1351, 0.6121], ["N", 0.4705, 0.6649, 0.7815], ["Dy", 0.5534, 0.584, 0.4414], ["N", 0.6752, 0.8073, 0.7451], ["O", 0.5372, 0.1637, 0.1042], ["O", 0.7871, 0.2099, 0.385], ["O", 0.0416, 0.6494, 0.9718], ["Hf", 0.8961, 0.3494, 0.4212], ["Dy", 0.1968, 0.4789, 0.3537], ["O", 0.5385, 0.419, 0.3219], ["O", 0.081, 0.2752, 0.0684], ["N", 0.616, 0.6914, 0.2825], ["O", 0.1801, 0.4342, 0.7342], ["O", 0.0812, 0.512, 0.2009], ["Dy", 0.4161, 0.4225, 0.1543], ["O", 0.8122, 0.2296, 0.1076], ["O", 0.5028, 0.835, 0.9383], ["Dy", 0.4398, 0.0939, 0.6799], ["Dy", 0.9321, 0.9389, 0.5724], ["O", 0.2889, 0.4224, 0.5134], ["O", 0.0379, 0.4269, 0.5033], ["O", 0.3002, 0.7143, 0.0065], ["O", 0.7245, 0.5544, 0.8052], ["N", 0.2594, 0.1879, 0.8041], ["O", 0.3241, 0.3569, 0.991], ["O", 0.5104, 0.4444, 0.5985], ["O", 0.536, 0.1678, 0.3559], ["O", 0.6122, 0.3869, 0.0936], ["Dy", 0.667, 0.2469, 0.9679], ["O", 0.9497, 0.6375, 0.744], ["Dy", 0.66, 0.2743, 0.2498], ["Dy", 0.5722, 0.993, 0.0102], ["O", 0.1507, 0.6548, 0.4854], ["Dy", 0.188, 0.0348, 0.4678], ["N", 0.4132, 0.6859, 0.5456], ["Dy", 0.1815, 0.2857, 0.6057], ["O", 0.2355, 0.0722, 0.2896], ["O", 0.9938, 0.9127, 0.992], ["O", 0.2108, 0.9019, 0.888], ["Dy", 0.1295, 0.3325, 0.8945], ["O", 0.7217, 0.3002, 0.7961], ["O", 0.9547, 0.4148, 0.9168], ["Hf", 0.2621, 0.7793, 0.5659], ["O", 0.2162, 0.6868, 0.7285], ["O", 0.3714, 0.8852, 0.7004], ["O", 0.8886, 0.7636, 0.5076], ["N", 0.7499, 0.0454, 0.9351], ["Hf", 0.7484, 0.7885, 0.3694], ["O", 0.1348, 0.9051, 0.6246], ["N", 0.7932, 0.7487, 0.9451], ["Dy", 0.9284, 0.104, 0.0094], ["O", 0.8104, 0.4234, 0.2853], ["O", 0.0108, 0.1703, 0.8526], ["Dy", 0.3665, 0.5394, 0.6733], ["O", 0.7216, 0.5129, 0.5403], ["O", 0.0166, 0.967, 0.4039], ["N", 0.3227, 0.5805, 0.218], ["Hf", 0.5285, 0.8047, 0.6344], ["O", 0.5639, 0.621, 0.0413], ["O", 0.2908, 0.3185, 0.2645], ["Hf", 0.6694, 0.376, 0.6462], ["O", 0.5062, 0.129, 0.8739]]}, "structure_after_r2scan": {"lattice_angstrom": [[11.333, -0.205, -0.186], [-0.205, 11.491, -0.115], [-0.186, -0.115, 11.512]], "sites_fractional": [["Dy", 0.417, 0.0792, 0.2338], ["O", 0.6456, 0.7511, 0.5174], ["N", 0.1132, 0.7783, 0.1826], ["Hf", 0.8752, 0.5558, 0.8962], ["Dy", 0.7826, 0.6799, 0.6385], ["Dy", 0.9421, 0.3915, 0.1316], ["Hf", 0.3655, 0.1952, 0.9516], ["Dy", 0.1404, 0.0426, 0.7685], ["O", 0.8711, 0.7307, 0.2692], ["N", 0.7474, 0.9633, 0.351], ["O", 0.796, 0.0598, 0.6247], ["Dy", 0.4627, 0.7312, 0.1501], ["O", 0.8464, 0.548, 0.07], ["Hf", 0.3546, 0.7796, 0.8553], ["N", 0.0253, 0.2623, 0.3179], ["Dy", 0.0649, 0.7745, 0.8391], ["Dy", 0.9, 0.0796, 0.2962], ["N", 0.3225, 0.168, 0.547], ["Dy", 0.0763, 0.5541, 0.6351], ["Hf", 0.1534, 0.2085, 0.2137], ["O", 0.5351, 0.9745, 0.5748], ["O", 0.2405, 0.8615, 0.4207], ["Hf", 0.1801, 0.6356, 0.1165], ["O", 0.0351, 0.0606, 0.1606], ["Hf", 0.7997, 0.8885, 0.8545], ["Dy", 0.9237, 0.7478, 0.0932], ["O", 0.5829, 0.235, 0.5988], ["O", 0.4675, 0.9221, 0.161], ["Dy", 0.8739, 0.2029, 0.7156], ["Dy", 0.6632, 0.0817, 0.4817], ["Dy", 0.4448, 0.3037, 0.4679], ["O", 0.2829, 0.1046, 0.07], ["Hf", 0.6141, 0.6776, 0.885], ["O", 0.8365, 0.3372, 0.5911], ["Dy", 0.0498, 0.7792, 0.3661], ["Dy", 0.1641, 0.9382, 0.0863], ["O", 0.9414, 0.8928, 0.7538], ["Dy", 0.6949, 0.55, 0.1812], ["O", 0.0484, 0.1356, 0.6101], ["N", 0.4627, 0.6621, 0.7858], ["Dy", 0.5483, 0.5893, 0.4422], ["N", 0.6704, 0.8069, 0.7518], ["O", 0.5342, 0.1638, 0.1045], ["O", 0.7906, 0.2083, 0.3877], ["O", 0.0392, 0.6423, 0.9729], ["Hf", 0.9022, 0.3474, 0.4195], ["Dy", 0.2004, 0.4815, 0.3543], ["O", 0.5459, 0.4215, 0.3198], ["O", 0.0792, 0.2723, 0.0674], ["N", 0.6098, 0.6902, 0.2837], ["O", 0.1822, 0.4327, 0.7329], ["O", 0.0789, 0.5147, 0.2028], ["Dy", 0.4193, 0.4284, 0.1569], ["O", 0.8148, 0.2249, 0.1116], ["O", 0.5071, 0.8221, 0.9501], ["Dy", 0.4478, 0.1039, 0.6808], ["Dy", 0.935, 0.9501, 0.5715], ["O", 0.2954, 0.4215, 0.5093], ["O", 0.0506, 0.4213, 0.5011], ["O", 0.2923, 0.7136, 0.0043], ["O", 0.7142, 0.5422, 0.7932], ["N", 0.2669, 0.1906, 0.8048], ["O", 0.3249, 0.3557, 0.9943], ["O", 0.5133, 0.4475, 0.6031], ["O", 0.537, 0.1718, 0.3561], ["O", 0.6187, 0.3837, 0.0932], ["Dy", 0.6717, 0.2447, 0.9678], ["O", 0.9463, 0.6266, 0.7446], ["Dy", 0.6604, 0.2746, 0.2485], ["Dy", 0.57, 0.9924, 0.0096], ["O", 0.1419, 0.6543, 0.4875], ["Dy", 0.1903, 0.0342, 0.4632], ["N", 0.4074, 0.687, 0.5473], ["Dy", 0.1832, 0.2862, 0.6015], ["O", 0.2348, 0.0702, 0.2852], ["O", 0.9875, 0.9072, 0.9862], ["O", 0.21, 0.9037, 0.8906], ["Dy", 0.1366, 0.3305, 0.8952], ["O", 0.7285, 0.2993, 0.799], ["O", 0.9557, 0.4064, 0.9139], ["Hf", 0.2574, 0.7804, 0.568], ["O", 0.2095, 0.6898, 0.729], ["O", 0.3735, 0.8862, 0.7078], ["O", 0.8864, 0.7718, 0.5034], ["N", 0.7504, 0.0371, 0.9436], ["Hf", 0.7425, 0.7926, 0.3693], ["O", 0.1358, 0.9121, 0.6194], ["N", 0.798, 0.7334, 0.937], ["Dy", 0.9332, 0.1075, 0.0078], ["O", 0.8174, 0.4221, 0.2861], ["O", 0.0158, 0.1658, 0.8495], ["Dy", 0.3651, 0.5376, 0.6692], ["O", 0.7188, 0.5272, 0.5415], ["O", 0.0126, 0.9681, 0.3981], ["N", 0.325, 0.5846, 0.2187], ["Hf", 0.5273, 0.8122, 0.6359], ["O", 0.5665, 0.6121, 0.0435], ["O", 0.2929, 0.3243, 0.2636], ["Hf", 0.6771, 0.3945, 0.6555], ["O", 0.5112, 0.1304, 0.8773]]}, "run_times": ["r²SCAN and HSE06 on the channel's crystal in our DFT code (4 atoms): 11 s on 16 vCPUs (Intel Xeon).", "melt, quench and vibrations of the glass with PET-MAD, 6 runs (100 atoms): 1,062 to 2,662 s each on 4 vCPUs (AMD EPYC, Intel Xeon).", "r²SCAN relaxation of the glass in our DFT code, 6 runs (100 atoms): 320 to 620 s each on 16 vCPUs (Intel Xeon).", "levels of the glass in our DFT code, once with HSE06 and twice with dielectric-dependent PBE0, 6 runs (100 atoms): 466 to 800 s each on 16 vCPUs (Intel Xeon).", "melt and quench of the insulator on the channel with PET-MAD, 10 runs (284 atoms): 561 to 2,391 s each on 16 vCPUs (AMD EPYC, Intel Xeon).", "r²SCAN relaxation of the stack in our DFT code, 10 runs (374 atoms): 471 to 1,195 s each on 16 vCPUs (Intel Xeon)."]}